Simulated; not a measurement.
{"formula": "Pd2Au3Sn2", "space_group": "C2/m", "property": "Mössbauer parameters", "of": {"nucleus": "197Au"}, "method": {"name": "r²SCAN", "program": "dft", "known_error": "Those of linear gold(I) were 11 to 38% too small, and those of square-planar gold(III) up to 1.9 mm/s off, most of all where the measured one is near zero."}, "notes": ["Spin–orbit coupling is left out, which can move the gradients at and beside Au and Sn. In our tests it moved some heavy elements' by next to nothing, and Bi's in Bi₂Se₃ by over half."], "values": {"sites": {"Au1": {"isomer_shift_mm_per_s": null, "quadrupole_splitting_mm_per_s": 1.62, "Vzz_1e21_V_per_m2": 14.6, "asymmetry": 0.52, "Vzz_axis": "at 72° to its shortest bond (to Pd)"}, "Au2": {"isomer_shift_mm_per_s": null, "quadrupole_splitting_mm_per_s": -0.8, "Vzz_1e21_V_per_m2": -7.27, "asymmetry": 0.45, "Vzz_axis": "towards a neighbouring Au"}}}, "structure": {"cell": {"a": 9.712, "b": 4.084, "c": 6.512, "beta": 98.51}, "sites": [["Pd", "4i", 0.4014, 0, 0.2499], ["Au", "2a", 0, 0, 0], ["Au", "4i", 0.1262, 0, 0.4342], ["Sn", "4i", 0.2982, 0, 0.8238]], "relaxed_in": "r²SCAN", "starting_structure": "a calculated one from the Alexandria database"}, "ground_state": {"method": "r²SCAN", "program": "dft", "energy_above_hull_meV_per_atom": 103, "magnetic_order": "none"}, "notes_on_the_results": {"notes": ["The parameters are for atoms at rest. Velocities are for the γ ray of 77.3 keV. The splitting has the sign of eQVzz, for the ground level's tabulated quadrupole moment Q of +547 mb (Stone, IAEA, INDC(NDS)-0833, 2021). A site's number counts its element's sites in the structure's order.", "At Au1 the isomer shift comes out as +1.12 mm/s.", "At Au2 the isomer shift comes out as +0.82 mm/s.", "By Löwdin's projections in the DFT code, Au1's d orbitals hold 9.70 electrons, and dxy + dx²−y² − (dxz + dyz)/2 − dz² is 0.00, with z along the axis of Vzz; Au2's d orbitals hold 9.69 electrons, and dxy + dx²−y² − (dxz + dyz)/2 − dz² is −0.01, with z along the axis of Vzz. These counts move charge from anions to cations, so they compare only between sites with like neighbours, and to about 0.03 electron. A positive imbalance makes Vzz more positive, but uneven p orbitals, which aren't counted, often outweigh it.", "The isomer shift is against a source in Pt, from the density at the nucleus by a straight line that is fitted to the measured shifts of 12 sites. It misses those by nearly a fifth of their range, so the shift isn't given as a value."]}, "run_times": {"this_property": ["r²SCAN single point with electric field gradients (7 atoms, 3,200 k-points): 97 s on 16 vCPUs (Intel Xeon).", "r²SCAN single point with electric field gradients on a coarser k-mesh as a check (7 atoms, 1,600 k-points): 3.0 min on 4 vCPUs (Intel Xeon).", "r²SCAN single point (7 atoms, 768 k-points): 17 s on 16 vCPUs (Intel Xeon).", "Together these used 43 vCPU-minutes."]}}